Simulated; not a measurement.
{"material": "amorphous Bi₆₇Si₂₀Al₁₃ oxide", "family": "optical oxide films and glasses", "design": {"base": "Bi", "second": "Si", "second_percent": 20, "third": "Al", "third_percent": 13, "fourth": null, "fourth_percent": 0}, "nominal_atomic_percent": {"Al": 5.0, "Bi": 25.77, "O": 61.54, "Si": 7.69}, "method": "One cell of this glass, which learned potentials quenched from the melt and DFT then relaxed. One cell's values scatter about the glass's. Springs kept the hot anions from pairing. So fast a quench leaves more disorder than a real glass has, and the composition may really crystallise or unmix. VASP then calculated the cells in r²SCAN+rVV10 at one k-point, without spin. A cell counts as relaxed if no force is over 0.15 eV/Å. A learned potential proposes how the ions follow a strain or a field, and directions in which it slides are pinned. That can leave one cell's modulus a fifth too high. The moduli are Voigt's averages, an upper bound. Neighbours are counted within 1.32 times the cation's usual distance to its three nearest anions, and their means are over the cations. The mean bond length averages each kind of bond's median. The formation energy is from the elements' crystals and molecules, whose runs had their own cutoff and k-meshes, with no correction. The electrons' responses are plain r²SCAN's. The spectrum is of independent electrons on a finer mesh, with the empty bands raised by HSE06's shift. Tauc's line is fitted where α is 30,000 to 200,000 per cm, and no gap is given where it ends well below the cells' lowest transitions. The index is at 633 nm, from ε∞ in a finite field, with that spectrum's dispersion.", "check_against_measurements": {"summary": "Against measurements on dense films and bulk glasses of oxides and oxynitrides, this method's mean error, and its root-mean-square error in a change, were: density 1% low and 5% (45 cases); Young's modulus 18% low and 21% (29 cases); index 1% high and 3% (34 cases); dielectric constant κ 3% low and 37% (76 cases); Tauc gap 13% low and 23% (31 cases, and 1 with no value). Over amorphous materials of all sorts, they were 1% high and 2% for 50 bond lengths, and 1% high and 13% for 53 coordination numbers. No formation energy or thermal conductivity was compared.", "properties": {"density": {"bar": "met", "least_change_taken_as_resolved": "12%"}, "Young's modulus": {"bar": "missed, with an error in a change of 21% (23% among films), against a bar of 11% and 64% for predicting no change", "least_change_taken_as_resolved": "26%"}, "refractive index": {"bar": "missed, with an error in a change of 4.1% among films, against a bar of 3.5% and 19% for predicting no change", "least_change_taken_as_resolved": "7%"}, "dielectric constant κ": {"bar": "missed, with an error in a change of 37% (45% among films), against a bar of 15% and 90% for predicting no change", "least_change_taken_as_resolved": "57%"}, "Tauc gap": {"bar": "missed, with an error in a change of 23%, against a bar of 9% and 39% for predicting no change", "least_change_taken_as_resolved": "26%"}, "mean bond length": {"bar": "missed, with an error in a change of 2.7% among films, against a bar of 2% and 22% for predicting no change", "least_change_taken_as_resolved": "4%"}, "mean coordination number": {"bar": "missed, with an error in a change of 13% (15% among films), against a bar of 10% and 69% for predicting no change", "least_change_taken_as_resolved": "17%"}}}, "atoms_in_the_cell": {"Al": 5, "Bi": 27, "O": 64, "Si": 8}, "density_g_per_cm3": 7.201, "youngs_modulus_gpa": 64.132, "mean_coordination": 4.9, "mean_bond_length_angstrom": 2.134, "formation_energy_ev_per_atom": -1.948, "bulk_modulus_gpa": 46.964, "shear_modulus_gpa": 25.201, "hse06_gap_between_levels_at_gamma_ev": 3.412, "failures": ["It gave no response to a field. Its Born charges missed their sum rule by over 0.1 e an atom, as a stalled run's can, and it is left out."], "structure_from_the_learned_potential": {"cubic_cell_side_angstrom": 11.825, "positions_angstrom": {"Al": [[0.501, 1.368, 1.314], [10.803, 10.757, 11.526], [2.485, 8.739, 4.462], [6.157, 9.595, 11.291], [4.756, 9.621, 6.852]], "Bi": [[8.757, 4.683, 9.276], [3.578, 0.324, 4.148], [5.961, 8.335, 2.545], [4.816, 3.349, 9.711], [9.174, 7.937, 11.309], [10.749, 4.427, 1.321], [0.963, 7.0, 10.424], [8.042, 10.128, 8.24], [5.682, 1.468, 1.434], [8.754, 1.822, 11.285], [2.005, 9.986, 1.192], [0.978, 3.146, 3.949], [5.376, 3.4, 4.62], [2.348, 1.673, 7.444], [2.22, 5.54, 7.265], [6.715, 6.874, 6.986], [6.741, 4.721, 1.166], [8.993, 8.914, 4.154], [6.878, 11.664, 5.271], [4.827, 6.741, 9.927], [9.331, 2.176, 3.226], [10.415, 7.261, 7.644], [0.201, 11.595, 4.501], [2.605, 4.542, 0.536], [10.603, 3.732, 6.44], [1.618, 9.578, 7.634], [0.504, 3.343, 9.793]], "O": [[7.122, 0.723, 7.213], [4.127, 2.271, 11.62], [9.711, 0.736, 7.814], [2.033, 9.776, 9.826], [8.584, 2.811, 6.567], [4.049, 5.207, 8.68], [9.257, 10.746, 0.541], [5.922, 1.283, 3.932], [6.755, 5.997, 8.846], [0.521, 0.993, 8.345], [11.169, 10.397, 7.913], [11.374, 1.677, 5.059], [3.334, 0.226, 10.199], [7.23, 9.29, 9.948], [2.655, 5.346, 2.464], [0.26, 11.283, 0.865], [2.865, 6.493, 11.164], [6.627, 11.017, 0.392], [10.772, 3.784, 3.615], [3.953, 10.454, 8.227], [7.966, 2.249, 9.176], [2.143, 10.102, 3.348], [10.32, 6.845, 1.019], [5.456, 3.487, 2.39], [1.938, 0.093, 5.595], [3.595, 2.346, 4.995], [10.795, 9.13, 10.863], [10.49, 8.923, 2.704], [0.315, 5.749, 5.798], [4.51, 9.737, 10.791], [1.28, 3.392, 6.945], [3.296, 0.174, 1.071], [8.481, 3.791, 2.207], [0.919, 8.226, 5.063], [3.44, 7.595, 3.594], [1.485, 1.614, 11.646], [6.589, 9.833, 6.699], [10.24, 7.433, 5.288], [5.088, 7.97, 7.64], [0.6, 4.998, 11.555], [1.664, 7.558, 8.203], [1.09, 1.01, 3.005], [0.949, 3.222, 1.754], [4.173, 5.215, 4.615], [6.404, 8.203, 0.524], [6.844, 2.761, 0.051], [5.185, 4.898, 11.168], [7.929, 0.871, 1.761], [3.306, 9.135, 5.937], [9.891, 6.573, 9.797], [9.349, 5.513, 7.241], [9.684, 3.72, 11.242], [0.779, 8.167, 1.254], [7.684, 10.201, 2.693], [10.561, 1.844, 1.426], [5.238, 6.262, 2.369], [0.894, 5.301, 8.928], [8.476, 8.15, 7.556], [2.725, 2.903, 9.3], [10.506, 3.515, 8.563], [7.7, 7.482, 3.391], [4.865, 11.186, 5.611], [11.69, 6.597, 3.224], [10.681, 0.065, 10.167]], "Si": [[3.855, 6.068, 3.274], [3.5, 10.479, 9.793], [3.007, 1.063, 11.569], [11.299, 7.679, 2.038], [7.943, 11.102, 1.376], [11.746, 6.973, 4.818], [11.025, 0.053, 8.56], [8.367, 1.68, 7.702]]}}, "structure_relaxed_by_dft": {"cubic_cell_side_angstrom": 11.745, "positions_angstrom": {"Al": [[0.514, 1.358, 1.298], [10.729, 10.651, 11.462], [2.437, 8.692, 4.433], [6.131, 9.557, 11.216], [4.749, 9.556, 6.78]], "Bi": [[8.68, 4.612, 9.24], [3.556, 0.336, 4.112], [5.88, 8.316, 2.542], [4.801, 3.345, 9.636], [9.03, 7.859, 11.172], [10.691, 4.445, 1.336], [0.937, 7.03, 10.361], [8.058, 10.07, 8.137], [5.659, 1.489, 1.424], [8.757, 1.779, 11.277], [2.039, 9.898, 1.153], [1.03, 3.14, 3.917], [5.38, 3.41, 4.608], [2.354, 1.637, 7.4], [2.204, 5.489, 7.207], [6.722, 6.83, 6.901], [6.697, 4.749, 1.135], [8.912, 8.853, 4.216], [6.863, 11.605, 5.236], [4.805, 6.752, 9.835], [9.288, 2.192, 3.268], [10.411, 7.137, 7.614], [0.202, 11.471, 4.403], [2.625, 4.572, 0.514], [10.518, 3.67, 6.365], [1.613, 9.536, 7.562], [0.453, 3.364, 9.746]], "O": [[7.044, 0.633, 7.247], [4.084, 2.301, 11.548], [9.64, 0.679, 7.731], [1.989, 9.759, 9.807], [8.459, 2.713, 6.473], [4.003, 5.188, 8.628], [9.197, 10.645, 0.585], [5.867, 1.302, 3.893], [6.716, 5.913, 8.774], [0.548, 0.871, 8.283], [11.023, 10.239, 7.886], [11.262, 1.656, 4.944], [3.367, 0.273, 10.077], [7.232, 9.275, 9.891], [2.615, 5.261, 2.52], [0.282, 11.177, 0.857], [2.864, 6.549, 11.125], [6.567, 10.963, 0.427], [10.719, 3.817, 3.621], [3.899, 10.368, 8.147], [7.923, 2.201, 9.147], [2.067, 10.048, 3.328], [10.147, 6.824, 1.044], [5.416, 3.513, 2.386], [1.917, 0.083, 5.567], [3.564, 2.365, 4.97], [10.674, 9.051, 10.742], [10.417, 8.899, 2.737], [0.313, 5.676, 5.729], [4.488, 9.678, 10.71], [1.228, 3.332, 6.882], [3.28, 0.154, 1.022], [8.468, 3.812, 2.16], [0.881, 8.174, 5.055], [3.384, 7.578, 3.524], [1.452, 1.579, 11.521], [6.6, 9.677, 6.54], [10.136, 7.318, 5.241], [5.084, 7.93, 7.611], [0.612, 5.025, 11.46], [1.754, 7.525, 8.163], [1.163, 0.996, 2.97], [0.956, 3.195, 1.71], [4.183, 5.256, 4.649], [6.402, 8.157, 0.515], [6.828, 2.779, 0.043], [5.127, 4.893, 11.119], [7.885, 0.873, 1.799], [3.287, 9.071, 5.886], [9.879, 6.47, 9.737], [9.243, 5.427, 7.198], [9.777, 3.642, 11.154], [0.708, 8.125, 1.152], [7.597, 10.125, 2.731], [10.489, 1.775, 1.458], [5.177, 6.236, 2.335], [0.778, 5.315, 8.807], [8.471, 8.057, 7.532], [2.694, 2.923, 9.226], [10.383, 3.39, 8.487], [7.573, 7.431, 3.48], [4.845, 11.131, 5.599], [11.639, 6.57, 3.163], [10.569, 0.051, 10.113]], "Si": [[3.818, 6.039, 3.275], [3.472, 10.426, 9.718], [2.986, 1.075, 11.455], [11.177, 7.661, 2.006], [7.884, 11.025, 1.414], [11.65, 6.905, 4.764], [10.938, 11.744, 8.508], [8.294, 1.632, 7.668]]}}, "run_times": ["melt and quench on the learned potential PET-MAD-S 1.6 (with VASP's single points, to correct its pressure), 6 runs (96 to 104 atoms): 6,517 to 7,148 s each on 4 vCPUs (AMD EPYC).", "r²SCAN+rVV10 relaxation in VASP, 6 runs (96 to 104 atoms): 402 to 1,143 s each on 16 vCPUs (AMD EPYC, Intel Xeon).", "r²SCAN response to a field in VASP, with no result: 6,671 s on 16 vCPUs (AMD EPYC).", "r²SCAN+rVV10 elastic constants in VASP, 6 runs (96 to 104 atoms): 697 to 2,567 s each on 16 vCPUs (AMD EPYC, Intel Xeon).", "HSE06 levels in VASP, 4 runs (96 to 104 atoms): 224 to 254 s each on 16 vCPUs (AMD EPYC, Intel Xeon).", "r²SCAN optical spectrum in VASP, 4 runs (96 to 104 atoms): 528 to 827 s each on 16 vCPUs (AMD EPYC, Intel Xeon).", "r²SCAN response to a field in VASP, 3 runs (96 to 104 atoms): 3,865 to 5,788 s each on 16 vCPUs (AMD EPYC, Intel Xeon).", "a step, with no result, 3 runs: 3,657 to 4,752 s each on 16 vCPUs (AMD EPYC).", "r²SCAN+rVV10 force constants in VASP (99 atoms): 767 s on 16 vCPUs (AMD EPYC)."]}